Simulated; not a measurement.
{"formula": "Cu2SnV3(PO4)6", "space_group": "P1", "property": "magnetic ground state among collinear orders", "method": {"name": "r²SCAN+U (U = 1 eV on V)", "program": "dft", "known_error": "On oxides and halides with a U in our tests, it told rightly whether a magnet has a net moment or is an antiferromagnet in 158 of 184, missed measured ordered moments by 0.3 μB on average, and gave an order to 10 of 11 that really have none. Its competing phases and elements may have used any of our builds. Put on one zero, their energies agreed within 0.13 meV per atom in nine of ten, but about one magnetic run in fifty ended in another state."}, "notes": ["The moments are spins alone, and a site's is that within a sphere whose radius is about 0.4 of its atom's shortest bond.", "A label such as Cu1 counts that element's sites, in the structure's order.", "The values with spin–orbit coupling rest on a further run, with no atom moved and the spins started along c. All the others leave it out.", "r²SCAN binds monovalent Cu in oxides too weakly against divalent Cu and the metal, by about 0.1 eV for each Cu atom in our test against measurement. So it makes Cu₂O unstable against CuO and Cu, though the real one is stable.", "With a U, an order of the d orbitals can distort a crystal far more than it really does."], "caution": "Some of these results are doubtful; see the notes after them.", "values": {"magnetic_order": "ferrimagnetic", "kind_of_order_is_decided_in_this_method": true, "net_moment_μB_per_formula_unit": 3.0, "magnetisation_T": 0.079, "site_moments_μB": {"Cu1": -0.35, "Cu2": -0.48, "V2": 0.84, "V1": 1.3, "V3": 1.11, "O9": -0.04, "O8": -0.03, "O21": -0.04, "O7": -0.03}, "with_spin_orbit": {"sizes_of_spin_moments_μB": {"Cu": {"from": 0.35, "to": 0.47}, "V": {"from": 0.84, "to": 1.3}}, "net_spin_moment_μB_per_formula_unit": 3.0}, "without_it_on_the_same_k_points": {"sizes_of_spin_moments_μB": {"Cu": {"from": 0.35, "to": 0.48}, "V": {"from": 0.84, "to": 1.3}}, "net_spin_moment_μB_per_formula_unit": 3.0}, "list_of_orders": [{"order": "the ground state's order (spins opposed in all of the Cu2–V1 pairs at 2.92 Å, none of the V1–V2 pairs at 4.52 Å, all of the Cu2–V3 pairs at 4.88 Å, all of the Cu2–V2 pairs at 4.89 Å, all at 4.94 Å and all of the Cu2–V3 pairs at 5.04 Å)", "energy_meV_per_magnetic_atom": 0}, {"order": "spins opposed in all of the Cu2–V1 pairs at 2.92 Å, all of the V1–V2 pairs at 4.52 Å, all of the Cu2–V3 pairs at 4.88 Å, none of the Cu2–V2 pairs at 4.89 Å, none at 4.94 Å and all of the Cu2–V3 pairs at 5.04 Å", "energy_meV_per_magnetic_atom": 3.5}, {"order": "spins opposed in all of the Cu2–V1 pairs at 2.92 Å, none of the V1–V2 pairs at 4.52 Å, all of the Cu2–V3 pairs at 4.88 Å, all of the Cu2–V2 pairs at 4.89 Å, none at 4.94 Å and half of the Cu2–V3 pairs at 5.04 Å", "energy_meV_per_magnetic_atom": 4.2}]}, "structure": {"cell": {"a": 8.495, "b": 8.547, "c": 8.558, "alpha": 60.25, "beta": 60.85, "gamma": 60.32}, "sites": [["Cu", "1a", 0, 0, 0], ["Cu", "1a", 0.4649, 0.5187, 0.4024], ["Sn", "1a", 0.9018, 0.381, 0.2484], ["V", "1a", 0.0472, 0.6644, 0.5359], ["V", "1a", 0.4003, 0.8773, 0.744], ["V", "1a", 0.558, 0.1617, 0.024], ["P", "1a", 0.2265, 0.2691, 0.8479], ["P", "1a", 0.2351, 0.5584, 0.1439], ["P", "1a", 0.2364, 0.9752, 0.4257], ["P", "1a", 0.7159, 0.4855, 0.6423], ["P", "1a", 0.7204, 0.0622, 0.3549], ["P", "1a", 0.7252, 0.7754, 0.9245], ["O", "1a", 0.043, 0.3169, 0.0095], ["O", "1a", 0.0454, 0.5379, 0.195], ["O", "1a", 0.0472, 0.1345, 0.4059], ["O", "1a", 0.2167, 0.1016, 0.8306], ["O", "1a", 0.225, 0.7567, 0.983], ["O", "1a", 0.2299, 0.4352, 0.6599], ["O", "1a", 0.2397, 0.9474, 0.6167], ["O", "1a", 0.2423, 0.7836, 0.4436], ["O", "1a", 0.2437, 0.5718, 0.313], ["O", "1a", 0.4067, 0.2127, 0.8854], ["O", "1a", 0.4077, 0.0232, 0.2605], ["O", "1a", 0.4084, 0.3979, 0.0839], ["O", "1a", 0.534, 0.6425, 0.7027], ["O", "1a", 0.5421, 0.0213, 0.5073], ["O", "1a", 0.5492, 0.8338, 0.8728], ["O", "1a", 0.6967, 0.4751, 0.4742], ["O", "1a", 0.7007, 0.2594, 0.3395], ["O", "1a", 0.7093, 0.6065, 0.1138], ["O", "1a", 0.7243, 0.2942, 0.8052], ["O", "1a", 0.7256, 0.9362, 0.9556], ["O", "1a", 0.7378, 0.0823, 0.1551], ["O", "1a", 0.8962, 0.526, 0.579], ["O", "1a", 0.9062, 0.9087, 0.3853], ["O", "1a", 0.9086, 0.7182, 0.7685]], "relaxed_in": "r²SCAN+U (U = 1 eV on V)", "starting_structure": "a calculated one from the Materials Project"}, "ground_state": {"method": "r²SCAN+U", "program": "dft", "energy_above_hull_meV_per_atom": 29}, "notes_on_the_results": {"notes": ["By their coarse meshes of k-points, the list's energies can be several meV off.", "The crystal's relaxation moved far from the starting structure.", "The crystal's relaxation began in space group R3 with 36 atoms in the primitive cell, and didn't keep that symmetry.", "This is the lowest state found from 42 collinear starts. The list's distances and energies, per V, are from rougher runs with fewer k-points, on the structure relaxed from parallel spins. Some spins of a parallel start turned over by themselves, so there is no relaxed parallel state to compare with. One of the rougher runs did end with its spins parallel on Cu2, V2, V1 and V3 with Cu1 opposed, at +32 on the list's scale. The list leaves out further states, from +4.8 up.", "The electrons with a U may settle in several states, and this is the lowest that a search found in this cell. The orbitals with a U have less symmetry than the starting structure, and the atoms were free to follow.", "The ground state's band edges weren't searched for again with spin–orbit coupling, so its gap with that may be too wide.", "The crystal has moments on Cu, which has no U, and in our tests on such compounds so narrow a gap in r²SCAN+U was typically a seventh of HSE06's."]}}